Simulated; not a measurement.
{"material": "amorphous SiO₂/largely crystalline HfO₂ with an oxide layer of 50% Ga and 50% In, at 10.9×10¹⁴ cations/cm²", "family": "thinner and thicker dipole layers between amorphous silica and largely crystalline hafnia", "design": {"dopant": "In", "codopant": "Ga", "share": 50, "cations": 12}, "added_cations_1e14_per_cm2": {"Ga": 5.44, "In": 5.44}, "method": "Learned potentials made this structure. NEP89 quenched the two films, and PET-MAD relaxed them, and then, with every mass set to 25 u, melted the middle of the stack at 5000 K, held it at 3200 K for 4.5 ps, cooled it to 1400 K in 9 ps and then to 100 K, and relaxed it. r²SCAN at 500 eV (PAW, Γ point, dipole correction) then relaxed it for up to 12 steps, towards 0.12 eV/Å. Atoms tagged 0 stayed where the potentials put them, and those tagged 2 moved as one body. The undoped stacks' and crystalline oxides' values were calculated beforehand in the DFT code, with the same PAW files. A threshold shift is the vacuum step of a blank, which is the same stack with a layer of HfO₂, less this stack's. The blank's layer has as many cations as this one. What HSE06 adds to the blank is taken from a blank with eight. No cell was tested for whether bonds still join the silica to the hafnia.", "check_against_measurements": "At this dose the method failed its check. With La, Al and Y, mean shifts from the blank were 0.37 V off, where predicting no shift gives 0.29, though the three came out in the measured order. From the stack with no layer, which wasn't the check's zero, they were 0.20 V off. The measured values were interpolated or scaled from other doses, and the other elements and quantities are unchecked at this one. No measured shift was compared for Ga. No measured shift was compared for In.", "limits": "There is no silicon channel, gate metal or fixed charge, and the layer was put at the interface by hand. The potentials have no explicit long-range electrostatics. PET-MAD's energies favour large dipoles more than r²SCAN's do, so it probably exaggerates differences between layers. The slab's free faces can set its gap. The melt's height is fixed by an assumed volume for each oxide, which the added thickness mostly repeats.", "note": "This is one small glass. Its step scatters from glass to glass by 0.6 to 1.2 V, depending on the layer, so only the mean of many is a prediction. A state's shares are as the DFT code divides it among the atoms, and another division would give other shares.", "zero_of_the_shifts": "The blank only adds HfO₂ to HfO₂, which should shift nothing, yet its vacuum step lies 0.41 ± 0.05 V from that of the stack with no layer, for an unknown cause. So the zero of these shifts is unsure by about that much, and those from the blank were mostly more negative than the measured ones. This layer's mean shift is negative from the blank and positive from the stack with no layer, so the calculation doesn't show which way it moves a threshold.", "threshold_shift_of_all_cells_V": {"mean": -0.045, "standard_error": 0.074, "cells": 126, "mean_from_the_stack_with_no_layer": 0.359}, "r2SCAN": {"vacuum_step_hafnia_less_silica_eV": -1.357, "slab_gap_eV": 2.859, "highest_filled_state_shares": {"O": 0.95, "Si": 0.0, "Hf": 0.03, "Ga": 0.01, "In": 0.0}, "lowest_empty_state_shares": {"O": 0.55, "Si": 0.02, "Hf": 0.04, "Ga": 0.09, "In": 0.31}, "threshold_shift_V": -0.299, "largest_force_left_eV_per_angstrom": 0.1, "dopants": {"Ga": {"effective_coordination_number": 4.56, "oxygen_bond_angstrom": 1.907, "share_of_its_oxygens_on_Si": 0.13, "share_of_its_oxygens_on_Hf": 0.74}, "In": {"effective_coordination_number": 5.06, "oxygen_bond_angstrom": 2.15, "share_of_its_oxygens_on_Si": 0.23, "share_of_its_oxygens_on_Hf": 0.65}}, "Si_O_Si_bridges": 45, "oxygens_on_one_Si": 6, "O_O_bonds": 0}, "structure_from_the_learned_potentials": {"cell_angstrom": [10.5, 10.5, 30.0], "elements": "O O O O O O O O Si O Si O O O Si O Si O O Si O Si O O Si Si Si O O O Si O O O Si O Si O O O Si O O O O O O O O Si Si Si Si O Si O O O O Si O O Si O Si O Si O O O Si Si Hf O O Hf Hf O O O O Hf O O O O O Hf O Hf O O O O Hf O O Hf O Hf O Hf O O O O O O Hf O O O O Hf Hf Hf O Hf O O Hf O O O Hf O Hf O O O Hf Hf O O Hf O Hf O O O Hf O Hf O O Ga In Ga O O O Ga O In In Ga O O Ga O In O O Ga In O O O O O O O In O", "tags": "001010101101101100101000000111100101010101101000101000101111001110101011212122221212212111121121211212122211222212112122112122122122112111121211111111111111111111111111111111", "positions_angstrom": [[5.346, 7.885, 5.53], [6.791, 5.822, 5.931], [5.227, 8.224, 12.096], [0.037, 2.566, 6.746], [7.691, 6.917, 11.935], [3.437, 4.273, 8.165], [9.247, 8.058, 13.818], [1.665, 0.792, 5.778], [3.869, 7.575, 11.387], [7.108, 2.099, 10.08], [1.586, 2.216, 6.54], [7.42, 4.702, 10.081], [10.075, 2.784, 14.176], [2.336, 8.826, 7.276], [8.263, 1.243, 9.307], [1.615, 3.455, 9.769], [7.77, 0.373, 6.378], [4.191, 5.452, 5.906], [4.049, 5.984, 11.652], [1.474, 7.513, 7.753], [4.912, 1.232, 12.305], [8.383, 5.905, 6.2], [7.542, 0.557, 7.974], [5.347, 9.317, 7.726], [9.937, 8.491, 5.99], [5.214, 8.133, 8.841], [2.143, 9.734, 5.915], [1.644, 0.712, 15.74], [2.343, 7.984, 11.782], [3.949, 8.052, 9.825], [9.12, 10.033, 11.515], [5.153, 6.782, 7.926], [8.458, 3.424, 8.065], [3.426, 3.553, 12.523], [2.932, 2.97, 8.98], [2.242, 1.398, 12.401], [5.375, 6.476, 6.328], [7.669, 9.421, 12.052], [8.534, 5.994, 7.825], [9.426, 0.814, 12.473], [9.028, 3.075, 6.567], [8.009, 3.058, 12.314], [9.957, 4.714, 9.653], [8.937, 9.77, 6.079], [10.426, 6.747, 11.754], [9.098, 7.178, 5.453], [3.725, 9.862, 5.474], [1.899, 6.135, 6.973], [8.655, 10.37, 10.021], [8.52, 4.809, 8.935], [6.768, 8.181, 11.471], [2.922, 4.879, 6.734], [5.168, 9.394, 6.098], [10.449, 7.977, 7.444], [9.453, 2.423, 12.688], [0.84, 8.941, 5.211], [6.516, 8.171, 9.846], [9.743, 2.016, 9.552], [0.041, 3.17, 11.747], [0.083, 3.294, 10.138], [6.382, 10.398, 5.665], [2.355, 1.893, 7.926], [0.889, 7.834, 10.992], [3.807, 2.263, 10.151], [7.06, 3.414, 11.036], [8.192, 1.866, 5.87], [3.593, 2.03, 11.784], [2.261, 3.598, 5.942], [1.314, 7.437, 9.427], [8.988, 4.465, 5.715], [9.122, 6.811, 12.782], [4.597, 4.713, 12.496], [3.886, 2.366, 24.364], [3.595, 0.348, 20.485], [2.597, 4.119, 24.734], [5.438, 4.075, 18.917], [1.221, 4.118, 23.264], [0.099, 9.369, 22.968], [7.878, 5.862, 22.774], [7.873, 9.363, 22.773], [5.102, 7.91, 17.548], [3.883, 9.366, 24.365], [6.918, 2.5, 18.885], [5.352, 5.867, 22.966], [5.037, 7.616, 24.785], [8.68, 3.495, 16.819], [2.625, 9.367, 22.782], [10.333, 3.487, 18.137], [1.448, 4.676, 18.666], [2.761, 1.764, 17.055], [3.678, 2.124, 15.094], [7.843, 7.615, 24.726], [1.434, 7.007, 18.303], [6.262, 4.738, 16.988], [1.22, 7.619, 23.266], [6.719, 7.458, 21.154], [2.592, 0.617, 24.736], [2.23, 9.374, 20.654], [3.505, 7.897, 20.243], [3.889, 5.866, 24.362], [1.383, 3.312, 16.676], [6.472, 4.118, 23.259], [8.569, 0.215, 15.556], [10.284, 7.619, 24.789], [5.039, 4.117, 24.787], [2.595, 7.619, 24.737], [7.32, 6.841, 16.169], [6.668, 0.714, 21.148], [9.132, 9.366, 24.357], [2.629, 5.87, 22.781], [0.101, 2.369, 22.968], [5.348, 9.369, 22.969], [1.758, 4.145, 21.121], [9.133, 2.368, 24.358], [8.042, 5.919, 20.461], [2.62, 2.307, 20.679], [5.035, 0.618, 24.789], [7.975, 2.285, 20.633], [7.842, 0.619, 24.722], [10.282, 0.618, 24.786], [5.262, 7.445, 19.557], [6.096, 9.272, 19.595], [7.844, 4.12, 24.735], [8.996, 7.825, 19.87], [6.465, 0.618, 23.257], [7.875, 2.376, 22.774], [7.769, 9.336, 20.669], [0.104, 5.87, 22.973], [10.286, 4.116, 24.788], [9.779, 1.375, 17.787], [1.218, 0.618, 23.264], [9.133, 5.866, 24.36], [3.988, 0.223, 17.629], [1.671, 1.898, 18.881], [6.467, 7.618, 23.256], [1.204, 7.554, 21.13], [2.177, 5.969, 20.137], [9.667, 8.617, 16.994], [1.205, 0.725, 21.179], [2.627, 2.364, 22.782], [1.807, 5.385, 16.749], [5.349, 2.369, 22.968], [7.774, 1.635, 16.77], [7.065, 4.137, 21.013], [5.129, 5.033, 13.974], [8.241, 5.345, 17.024], [5.311, 0.797, 19.387], [0.092, 0.859, 19.525], [5.666, 3.897, 11.606], [9.036, 5.176, 18.826], [1.584, 4.749, 14.636], [5.488, 6.427, 16.482], [3.763, 5.733, 16.346], [5.314, 0.789, 14.201], [1.85, 2.657, 14.018], [5.334, 9.662, 16.938], [4.475, 2.766, 20.134], [5.861, 9.516, 15.174], [10.242, 4.668, 14.664], [9.048, 5.415, 13.584], [10.471, 10.394, 16.374], [10.488, 9.184, 11.257], [6.435, 2.148, 15.355], [10.435, 8.055, 18.59], [4.986, 3.73, 15.557], [0.852, 9.64, 19.114], [8.977, 0.358, 20.282], [6.572, 5.927, 19.137], [9.798, 2.786, 19.99], [4.24, 3.166, 17.539], [4.093, 5.547, 19.538], [10.171, 5.469, 16.395], [8.068, 8.649, 15.37], [6.635, 0.26, 17.665]]}, "structure_after_r2SCAN": {"cell_angstrom": [10.5, 10.5, 30.0], "elements": "O O O O O O O O Si O Si O O O Si O Si O O Si O Si O O Si Si Si O O O Si O O O Si O Si O O O Si O O O O O O O O Si Si Si Si O Si O O O O Si O O Si O Si O Si O O O Si Si Hf O O Hf Hf O O O O Hf O O O O O Hf O Hf O O O O Hf O O Hf O Hf O Hf O O O O O O Hf O O O O Hf Hf Hf O Hf O O Hf O O O Hf O Hf O O O Hf Hf O O Hf O Hf O O O Hf O Hf O O Ga In Ga O O O Ga O In In Ga O O Ga O In O O Ga In O O O O O O O In O", "tags": "001010101101101100101000000111100101010101101000101000101111001110101011212122221212212111121121211212122211222212112122112122122122112111121211111111111111111111111111111111", "positions_angstrom": [[5.346, 7.885, 5.53], [6.791, 5.822, 5.931], [5.24, 8.169, 12.071], [0.037, 2.566, 6.746], [7.703, 6.839, 11.8], [3.437, 4.273, 8.165], [9.313, 7.815, 13.695], [1.665, 0.792, 5.778], [3.867, 7.502, 11.398], [7.074, 2.069, 10.025], [1.586, 2.216, 6.54], [7.423, 4.665, 10.08], [9.974, 2.562, 14.098], [2.336, 8.826, 7.276], [8.251, 1.205, 9.304], [1.604, 3.427, 9.768], [7.77, 0.373, 6.378], [4.191, 5.452, 5.906], [4.032, 5.929, 11.777], [1.474, 7.513, 7.753], [4.897, 1.037, 12.108], [8.383, 5.905, 6.2], [7.542, 0.557, 7.974], [5.347, 9.317, 7.726], [9.937, 8.491, 5.99], [5.214, 8.133, 8.841], [2.143, 9.734, 5.915], [1.532, 0.198, 15.328], [2.338, 7.914, 11.776], [3.964, 7.978, 9.84], [9.112, 9.917, 11.468], [5.153, 6.782, 7.926], [8.458, 3.424, 8.065], [3.549, 3.403, 12.632], [2.932, 2.97, 8.98], [2.202, 1.35, 12.207], [5.375, 6.476, 6.328], [7.659, 9.339, 12.047], [8.534, 5.994, 7.825], [9.465, 0.672, 12.415], [9.028, 3.075, 6.567], [7.956, 2.885, 12.262], [9.954, 4.677, 9.648], [8.937, 9.77, 6.079], [10.459, 6.602, 11.612], [9.098, 7.178, 5.453], [3.725, 9.862, 5.474], [1.899, 6.135, 6.973], [8.622, 10.317, 10.006], [8.52, 4.809, 8.935], [6.774, 8.116, 11.422], [2.922, 4.879, 6.734], [5.168, 9.394, 6.098], [10.449, 7.977, 7.444], [9.403, 2.269, 12.603], [0.84, 8.941, 5.211], [6.528, 8.171, 9.811], [9.732, 1.964, 9.516], [-0.019, 3.083, 11.712], [0.07, 3.246, 10.112], [6.382, 10.398, 5.665], [2.355, 1.893, 7.926], [0.906, 7.747, 10.948], [3.851, 2.321, 10.132], [7.048, 3.362, 11.004], [8.192, 1.866, 5.87], [3.613, 1.954, 11.734], [2.261, 3.598, 5.942], [1.356, 7.394, 9.402], [8.988, 4.465, 5.715], [9.146, 6.633, 12.609], [4.623, 4.637, 12.554], [3.752, 1.729, 23.957], [3.488, -0.267, 20.076], [2.463, 3.482, 24.327], [5.375, 3.46, 18.625], [1.086, 3.48, 22.857], [-0.036, 8.731, 22.56], [7.744, 5.224, 22.366], [7.738, 8.726, 22.366], [4.985, 7.224, 17.055], [3.748, 8.729, 23.957], [6.848, 1.857, 18.514], [5.217, 5.23, 22.559], [4.902, 6.979, 24.378], [8.572, 2.919, 16.566], [2.49, 8.729, 22.374], [10.267, 2.893, 17.78], [1.366, 4.069, 18.351], [2.7, 1.108, 16.717], [3.634, 1.544, 14.817], [7.708, 6.978, 24.318], [1.369, 6.435, 17.956], [6.18, 4.132, 16.682], [1.085, 6.982, 22.859], [6.57, 6.855, 20.754], [2.457, -0.021, 24.328], [2.146, 8.746, 20.245], [3.417, 7.266, 19.855], [3.754, 5.229, 23.955], [1.388, 2.764, 16.271], [6.337, 3.48, 22.852], [8.447, -0.337, 15.244], [10.149, 6.982, 24.382], [4.904, 3.479, 24.379], [2.46, 6.982, 24.33], [7.28, 6.246, 15.87], [6.544, 0.068, 20.738], [8.997, 8.729, 23.95], [2.494, 5.233, 22.373], [-0.034, 1.731, 22.561], [5.213, 8.731, 22.562], [1.631, 3.507, 20.758], [8.999, 1.73, 23.95], [7.927, 5.314, 20.12], [2.513, 1.692, 20.289], [4.9, -0.02, 24.381], [7.882, 1.642, 20.243], [7.707, -0.018, 24.314], [10.147, -0.02, 24.378], [5.148, 6.806, 19.082], [5.979, 8.633, 19.121], [7.71, 3.482, 24.327], [8.875, 7.211, 19.489], [6.33, -0.019, 22.849], [7.74, 1.738, 22.366], [7.619, 8.708, 20.251], [-0.031, 5.232, 22.566], [10.151, 3.478, 24.38], [9.717, 0.778, 17.387], [1.083, -0.02, 22.857], [8.998, 5.228, 23.952], [3.79, -0.512, 17.249], [1.574, 1.304, 18.484], [6.333, 6.981, 22.848], [1.088, 6.928, 20.736], [2.104, 5.34, 19.822], [9.588, 8.071, 16.68], [1.095, 0.099, 20.78], [2.492, 1.727, 22.375], [1.747, 4.886, 16.48], [5.214, 1.731, 22.561], [7.68, 1.078, 16.455], [6.902, 3.5, 20.605], [5.212, 4.906, 14.054], [8.12, 4.757, 16.786], [5.189, 0.195, 18.968], [-0.022, 0.24, 19.126], [5.704, 3.907, 11.632], [8.964, 4.537, 18.577], [1.49, 4.499, 14.408], [5.42, 5.766, 15.905], [3.695, 4.981, 16.175], [5.317, 0.232, 13.872], [1.71, 2.289, 13.991], [5.182, 9.006, 16.558], [4.382, 2.148, 19.83], [5.765, 8.93, 14.809], [10.159, 4.444, 14.422], [9.0, 5.204, 13.318], [10.378, 9.815, 15.93], [10.468, 9.063, 11.2], [6.423, 1.634, 14.974], [10.343, 7.454, 18.25], [4.912, 3.106, 15.314], [0.762, 9.034, 18.742], [8.848, -0.283, 19.86], [6.507, 5.323, 18.757], [9.709, 2.124, 19.608], [4.256, 2.388, 17.276], [4.02, 4.907, 19.234], [10.036, 4.932, 16.214], [7.95, 8.102, 15.192], [6.435, -0.299, 17.234]]}, "run_times": ["melt and quench of 2 cells with the learned potential PET-MAD, 64 runs (174 atoms): 2,272 to 5,808 s each on 4 vCPUs (AMD EPYC, Intel Xeon).", "r²SCAN relaxation, 127 runs (174 atoms): 98 to 1,355 s each on 16 vCPUs (AMD EPYC, Intel Xeon).", "HSE06 single point, 4 runs (174 atoms): 565 to 763 s each on 16 vCPUs (AMD EPYC)."]}